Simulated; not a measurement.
{"title": "SiH₂Cl* + H* → SiH₂* + HCl(g), at two bonded surface atoms (Ge–SiH₂Cl and Ge–H) on otherwise H-covered Si(110)", "sort": "elimination from an adsorbed fragment", "process": "epitaxy on Si from the vapour, or its doping, pretreatment or contamination", "equation": "SiH₂Cl* + H* → SiH₂* + HCl(g)", "surface": "H-covered Si(110): unreconstructed. Each dangling bond bears H, except at the reacting site. The site is two bonded surface atoms (Ge and Ge), of which the first bears SiH₂Cl and the second H. In the equation, * marks a group on the surface.", "series": [{"series": "elimination from an adsorbed fragment, as the face changes (reaction: SiH₂Cl* + H* → SiH₂* + HCl(g); crystal: Si; cover of the other sites: H; site's atoms: Ge and Ge)", "what_changes": "the face", "here": "(110), at two bonded surface atoms (Ge–SiH₂Cl and Ge–H)"}, {"series": "elimination from an adsorbed fragment, as the reaction changes (crystal: Si; face: (110); cover of the other sites: H; site: two bonded surface atoms; site's atoms: Ge and Ge)", "what_changes": "the reaction", "here": "SiH₂Cl* + H* → SiH₂* + HCl(g), at two bonded surface atoms (Ge–SiH₂Cl and Ge–H)"}, {"series": "elimination from an adsorbed fragment, as the site's atoms change (reaction: SiH₂Cl* + H* → SiH₂* + HCl(g); crystal: Si; face: (110); cover of the other sites: H; site: two bonded surface atoms)", "what_changes": "the site's atoms", "here": "at two bonded surface atoms (Ge–SiH₂Cl and Ge–H)"}], "method": {"slab": "The slab has 5 atomic layers, and was built at the bulk's r²SCAN+rVV10 lattice constants. Its lowest layer is held, as is the underside's ending of H. The top's reconstruction and cover were chosen, and weren't tested against others. For this record DFT relaxed all but the 24 held atoms of the slab's 87 (Ge₂Si₅₉H₂₅Cl), in a periodic cell of 11.53 by 10.87 Å at 90° (1.25 nm²) that is 25 Å high.", "dft": "Plane-wave PAW DFT in our DFT code, with a cutoff of 510 eV (around which the plane waves fade out), a 2×2 mesh of k-points shifted from Γ by 0.5 and 0.5 of a step, Gaussian smearing of 0.02 eV and a dipole correction. Each gas is one molecule in a box, at the same cutoff. Structures were converged on r²SCAN+rVV10's own forces, to 0.03 eV/Å unless a doubt says otherwise, by our optimiser, in which a learned potential only chooses the next point. Each energy is then a single point with a search for lower electronic states, magnetic ones included. The values in HSE06-D3(BJ), rev-vdW-DF2 and RPBE are such single points on r²SCAN+rVV10's structures, and not those methods' own minima or saddles. RPBE has no dispersion term, so can put a state that dispersion binds, as it does a large adsorbed molecule, far too high.", "search": "Paths were searched with the potential PET-MAD (PET-MAD-S 1.6, learned from r²SCAN without spin), with D3(BJ) added. From 2 choices of reacting atoms it relaxed 95 poses with the bonds half made, tried to climb from 4 of them to saddles, and drove the bonds from 10 other starts, and found 9 paths, repeats included. The choices were of these sorts: the group's Cl leaves with the other site's H; the group's Cl leaves with the other site's H, and its Si atom bonds to that site. 3 of the lowest paths were then tried in DFT. The record gives one that runs downhill from the gas if there is one, and otherwise the lowest, preferring those without side reactions. A lower path, or another reaction altogether, may exist.", "clusters": "A value “on a cluster” is the slab's in HSE06-D3(BJ), plus the named method's less HSE06-D3(BJ)'s on H15ClGe2Si4, which is cut from each structure around the reacting atoms, with H on its 10 cut bonds. A gas is its own cluster. Those runs are our DFT code's, all-electron and scalar-relativistic, with the functionals in x2c-TZVPPall with added diffuse functions, and with no counterpoise correction. CCSD(T) is on restricted Hartree–Fock orbitals, with a frozen core and frozen natural orbitals, in x2c-TZVPPall, and MP2 adds the step to x2c-QZVPPall with diffuse functions, without extrapolating. Whatever the cluster leaves out, such as most of a molecule's binding by dispersion, stays the hybrid's. As a test of the cut, the change from r²SCAN+rVV10 to HSE06-D3(BJ) in the reaction energy differs by 0.05 eV between cluster and slab, or 2% of that value.", "zero_point_terms": "They are harmonic, from the vibrations of 11 atoms at and around the reacting bonds, with all the others held. Each is for r²SCAN+rVV10's own states, and needn't suit a method whose value is between others."}, "known_errors": ["This sort of step hasn't been checked against measurements. Where 17 of our saddles' energies from the gas were set against experiments, mostly for small molecules on silicon and metals, r²SCAN+rVV10 was off by 0.38 eV on average (70% of their mean size), and too low in 16. On the same structures the error was 0.30 eV (55%) in rev-vdW-DF2, 0.28 eV (51%) in RPBE.", "In 94 random steps of this kind, a second search with two to four times the tries found a path more than 0.1 eV lower, or one with no barrier, in 6, where barriers averaged 1.0 eV. Six slower ones hadn't ended, and neither search can find a mechanism that wasn't among its routes.", "On our structures, mostly of non-metals, VASP's single points repeated 133 of r²SCAN+rVV10's barriers to 0.008 eV on average (1% of their mean size), and 159 reaction energies to 0.012 eV (1%). A finer k-mesh moved such values by under 0.01 eV on average (under 1%), and by 0.17 eV at most.", "Energies are electronic ones, extrapolated to no smearing, with no zero-point, thermal or entropy terms and no spin–orbit coupling. They hold for this slab and coverage, and the slab's size wasn't varied for this case."], "doubts": ["Some of these results are doubtful; see the notes after them."], "reacting_bonds": {"site_and_mechanism": "the group's Cl leaves with the other site's H", "bonds_to_form": ["Cl85–H83"], "bonds_to_break": ["Si84–Cl85", "Ge2–H83"]}, "outcome": "No saddle was found. The atoms were dragged into the product's bonding, and fell out of it when they were let go. So as far as it was followed, the step needs only the rise to the products apart. The rest of the way to the gas wasn't calculated.", "values": [{"quantity": "rise with no saddle", "definition": "The energy of the products apart less that of the surface before the step. r²SCAN+rVV10 found no saddle on the way. The other methods didn't test for one.", "eV": {"r²SCAN+rVV10": 2.86, "CCSD(T) on a cluster": 3.08, "HSE06-D3(BJ)": 2.88, "rev-vdW-DF2": 2.47, "RPBE": 2.25, "ωB97M-V on a cluster": 3.07}, "agreement": "The slab's 3 methods with dispersion span 0.41 eV, or 14% of r²SCAN+rVV10's value.", "zero_point_term_to_add_eV": {"r²SCAN+rVV10": -0.12}}, {"quantity": "reaction energy", "definition": "The energy of the products apart less that of the surface before the step. It's negative where the step releases energy. The surface after was relaxed from this path's end, and may not be in its lowest form.", "eV": {"r²SCAN+rVV10": 2.86, "CCSD(T) on a cluster": 3.08, "HSE06-D3(BJ)": 2.88, "rev-vdW-DF2": 2.47, "RPBE": 2.25, "ωB97M-V on a cluster": 3.07}, "agreement": "The slab's 3 methods with dispersion agree on the sign, and span 0.41 eV, or 14% of r²SCAN+rVV10's value. RPBE, without dispersion, has the same sign as r²SCAN+rVV10.", "zero_point_term_to_add_eV": {"r²SCAN+rVV10": -0.12}}, {"quantity": "reaction energy to the lowest product found", "definition": "The same equation's energy, to the lowest product of a separate search over sites and conformers, which a learned potential proposed and DFT relaxed. No path to that product was calculated. This case's series take this value. Its route or site, before it relaxed: the group's Cl leaves with the other site's H, and its Si atom bonds to that site. In it Ge2 is bonded to Si84, Si14, Si4 and Ge5; Si84 is bonded to H86, H87, Ge5 and Ge2.", "eV": {"r²SCAN+rVV10": 2.39, "HSE06-D3(BJ)": 2.44, "rev-vdW-DF2": 2.26, "RPBE": 1.95}, "agreement": "The slab's 3 methods with dispersion agree on the sign, and span 0.18 eV, or 8% of r²SCAN+rVV10's value. RPBE, without dispersion, has the same sign as r²SCAN+rVV10."}], "states": {"about": "All of these are r²SCAN+rVV10's, unless a key names another method. An atom's number is its place in the cell, and a bonded neighbour is any atom within about 1.3 times the sum of the covalent radii, which at a saddle can be a mere contact. Energies count from the surface before the step, with any arriving gas far away. Stiff vibrations are the harmonic ones above 1300 cm⁻¹, of the atoms around the reacting bonds alone. Bader's charges are left out where their basins were doubtful, and on a slab with covalent bonds between like atoms, where their signs can mislead. Löwdin's are on another scale, and are too positive by the electrons that their orbitals miss, as their mean shows. A slab's gap and edges are those of the whole thin slab at its k-points, surface states and underside included, so they aren't the material's own. Those points omit Γ, so they can overstate even the slab's gap, and serve only to compare states. Where a molecule has no bound empty level, its LUMO is a state of its box. The dipole is the whole cell's, and is positive where its positive end is on top.", "in_order": [{"state": "the surface before the step", "is": "a minimum", "energy_eV": 0.0, "lengths_Å": {"Cl85–H83": 4.29, "Si84–Cl85": 2.07, "Ge2–H83": 1.54}, "stiff_vibrations_per_cm": [2057, 2136, 2155, 2213, 2247], "bonded_neighbours_Å": {"Ge2": "H83 1.54, Si4 2.37, Si14 2.38, Ge5 2.42", "H83": "Ge2 1.54", "Si84": "H86 1.48, H87 1.48, Cl85 2.07, Ge5 2.39", "Cl85": "Si84 2.07"}, "loewdin_charges_e": {"Ge2": 0.04, "H83": -0.02, "Si84": 0.66, "Cl85": -0.25, "mean of all atoms": 0.04}, "gap_eV": {"r²SCAN+rVV10": 2.03, "HSE06-D3(BJ)": 2.47}, "band_edges_from_the_vacuum_eV": {"r²SCAN+rVV10": {"highest_filled": -5.5, "lowest_empty": -3.46}, "HSE06-D3(BJ)": {"highest_filled": -5.74, "lowest_empty": -3.27}}, "dipole_e_Å": -0.15}, {"state": "the path's start", "is": "a minimum", "energy_eV": 0.0, "lengths_Å": {"Cl85–H83": 3.29, "Si84–Cl85": 2.07, "Ge2–H83": 1.53}}, {"state": "the path's end", "is": "no minimum, but the point to which the atoms were dragged", "energy_eV": 2.64, "lengths_Å": {"Cl85–H83": 1.29, "Si84–Cl85": 3.71, "Ge2–H83": 3.35}, "other_bonds_since_the_reactants": "H79–Si84 formed"}, {"state": "the surface after the step", "is": "a minimum", "stiff_vibrations_per_cm": [1507, 2117, 2200, 2225], "bonded_neighbours_Å": {"Ge2": "Si4 2.42, Si14 2.48, Ge5 2.53", "Si84": "H87 1.48, H86 1.49, H79 1.65, Ge5 2.39"}, "loewdin_charges_e": {"Ge2": -0.18, "Si84": 0.51, "mean of all atoms": 0.04}, "gap_eV": {"r²SCAN+rVV10": 0.95, "HSE06-D3(BJ)": 1.31}, "band_edges_from_the_vacuum_eV": {"r²SCAN+rVV10": {"highest_filled": -4.9, "lowest_empty": -3.95}, "HSE06-D3(BJ)": {"highest_filled": -5.05, "lowest_empty": -3.73}}, "dipole_e_Å": 0.08, "other_bonds_since_the_reactants": "H79–Si84 formed"}, {"state": "the leaving gas", "is": "a molecule of HCl", "lengths_Å": {"Cl85–H83": 1.28}, "stiff_vibrations_per_cm": [2971], "bonded_neighbours_Å": {"H83": "Cl85 1.28", "Cl85": "H83 1.28"}, "loewdin_charges_e": {"H83": 0.28, "Cl85": -0.19, "mean of all atoms": 0.05}, "homo_lumo_gap_eV": {"r²SCAN+rVV10": 7.77, "HSE06-D3(BJ)": 8.29}}]}, "structures": {"about": "Positions in Å of the reacting groups and the atoms that hold them, with the vacuum along +z. The slab is periodic in its plane, so two bonded atoms may be printed a cell apart. The minima and saddles are r²SCAN+rVV10's.", "the path's start": "Ge2 3.82 1.35 14.92; Si4 1.90 2.73 14.90; Ge5 5.81 2.74 14.96; Si14 3.85 -0.01 12.96; H79 7.71 5.91 16.08; H83 3.81 0.43 16.15; Si84 6.01 3.73 17.12; Cl85 5.05 2.46 18.43; H86 7.44 3.77 17.52; H87 5.41 5.07 17.29", "the surface after the step": "Ge2 3.85 1.17 15.36; Si4 2.01 2.68 14.91; Ge5 5.78 2.76 14.93; Si14 3.85 0.12 13.12; H79 7.38 5.55 15.84; Si84 6.51 4.35 16.56; H86 7.56 3.89 17.50; H87 5.55 5.19 17.30"}, "notes_on_the_results": {"doubts": ["On this path the group's Si atom doesn't bond to the site that has lost its H. So the path's reaction energy, and any reverse barrier, are those of a form that lies well above the lowest product."]}, "run_times": ["relaxations with the learned potential PET-MAD and D3(BJ) (87 atoms): 16 s on 8 vCPUs (AMD EPYC).", "search for the step's paths with the learned potential PET-MAD and D3(BJ) (87 atoms): 1,019 s on 16 vCPUs (AMD EPYC).", "r²SCAN+rVV10 relaxation in our DFT code, with the learned potential PET-MAD choosing the steps, 5 runs (85 to 87 atoms): 47 to 145 s each on 16 vCPUs (AMD EPYC, Intel Xeon).", "r²SCAN+rVV10 single point in our DFT code, with a search for lower electronic states, 8 runs (85 to 87 atoms): 89 to 542 s each on 16 vCPUs (AMD EPYC, Intel Xeon).", "r²SCAN+rVV10 search for saddles and their ends in our DFT code, with the learned potential PET-MAD choosing the steps (87 atoms): 6,433 s on 16 vCPUs (AMD EPYC).", "r²SCAN+rVV10 relaxation of a molecule in our DFT code, with the learned potential PET-MAD choosing the steps (2 atoms): 31 s on 8 vCPUs (Intel Xeon).", "r²SCAN+rVV10 single point of a molecule in our DFT code, with a search for lower electronic states (2 atoms): 24 s on 8 vCPUs (AMD EPYC).", "rev-vdW-DF2 single point of a molecule in our DFT code, with a search for lower electronic states (2 atoms): 18 s on 8 vCPUs (AMD EPYC).", "RPBE single point of a molecule in our DFT code, with a search for lower electronic states (2 atoms): 10 s on 8 vCPUs (AMD EPYC).", "HSE06-D3(BJ) single point of a molecule in our DFT code, with a search for lower electronic states (2 atoms): 19 s on 8 vCPUs (AMD EPYC).", "rev-vdW-DF2 single point in our DFT code, with a search for lower electronic states, 3 runs (85 to 87 atoms): 35 to 91 s each on 16 vCPUs (AMD EPYC, Intel Xeon).", "RPBE single point in our DFT code, with a search for lower electronic states, 3 runs (85 to 87 atoms): 27 to 61 s each on 16 vCPUs (AMD EPYC).", "HSE06-D3(BJ) single point in our DFT code, with a search for lower electronic states, 2 runs (85 to 87 atoms): 15 to 19 s each on one H200.", "r²SCAN+rVV10 force constants by finite differences in our DFT code, 2 runs (85 to 87 atoms): 810 to 852 s each on 16 vCPUs (Intel Xeon).", "r²SCAN+rVV10 force constants by finite differences in our DFT code (2 atoms): 38 s on 8 vCPUs (AMD EPYC).", "search for the lowest product with the learned potential PET-MAD and D3(BJ) (87 atoms): 189 s on 16 vCPUs (AMD EPYC).", "HSE06-D3(BJ) single point in our DFT code, with a search for lower electronic states (85 atoms): 284 s on 16 vCPUs (AMD EPYC).", "ωB97M-V single point in our DFT code, with a search for lower electronic states (85 atoms): 2,099 s on 16 vCPUs (AMD EPYC 9755).", "single points of a molecule or a capped cluster in HSE06-D3(BJ), ωB97M-V, r²SCAN+rVV10, in a triple-zeta basis, in our DFT code, 3 runs (2 to 22 atoms): 7 to 38 s each on 8 vCPUs (AMD EPYC).", "CCSD(T) of a molecule or a capped cluster in a triple-zeta basis, with MP2 in a quadruple-zeta one, in our DFT code, 2 runs (20 to 22 atoms): 101 to 177 s each on 16 vCPUs (AMD EPYC).", "CCSD(T) of a molecule or a capped cluster in a triple-zeta basis, with MP2 in a quadruple-zeta one, in our DFT code (2 atoms): 7 s on 8 vCPUs (AMD EPYC)."]}